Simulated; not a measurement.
{"material": "amorphous SiO₂/largely crystalline HfO₂ with an oxide layer of 50% B and 50% Mg", "family": "dipole layers between amorphous silica and largely crystalline hafnia", "design": {"dopant": "Mg", "codopant": "B", "share": 50}, "added_cations_1e14_per_cm2": {"B": 3.63, "Mg": 3.63}, "method": "Learned potentials made this structure. NEP89 quenched the two films, and PET-MAD relaxed them, and then, with every mass set to 25 u, melted the middle of the stack at 5000 K, held it at 3200 K for 4.5 ps, cooled it to 1400 K in 9 ps and then to 100 K, and relaxed it. r²SCAN at 500 eV (PAW, Γ point, dipole correction) then relaxed it for up to 12 steps, towards 0.12 eV/Å. Atoms tagged 0 stayed where the potentials put them, and those tagged 2 moved as one body. The undoped stacks' and crystalline oxides' values were calculated beforehand in the DFT code, with the same PAW files. A threshold shift is the vacuum step of a blank, which is the same stack with a layer of HfO₂, less this stack's.", "check_against_measurements": "This method missed its check: for six elements, differences between mean shifts were 0.32 V off, where 0.25 was allowed and predicting no change gives 0.44. That supports a large change's direction, and not its size. The other quantities are unchecked.", "limits": "There is no silicon channel, gate metal or fixed charge, and the layer was put at the interface by hand. The potentials have no explicit long-range electrostatics. PET-MAD's energies favour large dipoles more than r²SCAN's do, so it probably exaggerates differences between layers. The slab's free faces can set its gap. The melt's height is fixed by an assumed volume for each oxide, which the added thickness mostly repeats.", "note": "This is one small glass. Its step scatters from glass to glass by 0.6 to 1.2 V, depending on the layer, so only the mean of many is a prediction. A state's shares are as the DFT code divides it among the atoms, and another division would give other shares.", "zero_of_the_shifts": "The blank only adds HfO₂ to HfO₂, which should shift nothing, yet its vacuum step lies 0.26 ± 0.05 V from that of the stack with no layer, for an unknown cause. So the zero of these shifts is unsure by about that much, and those from the blank were mostly more negative than the measured ones. This layer's mean shift is negative from the blank and positive from the stack with no layer, so the calculation doesn't show which way it moves a threshold.", "threshold_shift_of_all_cells_V": {"mean": -0.23, "standard_error": 0.079, "cells": 127, "mean_from_the_stack_with_no_layer": 0.039}, "r2SCAN": {"vacuum_step_hafnia_less_silica_eV": -0.926, "slab_gap_eV": 3.757, "highest_filled_state_shares": {"Si": 0.0, "O": 0.95, "Hf": 0.03, "Mg": 0.02, "B": 0.0}, "lowest_empty_state_shares": {"Si": 0.0, "O": 0.39, "Hf": 0.6, "Mg": 0.0, "B": 0.0}, "threshold_shift_V": -0.467, "largest_force_left_eV_per_angstrom": 0.081, "dopants": {"B": {"effective_coordination_number": 2.96, "oxygen_bond_angstrom": 1.374, "share_of_its_oxygens_on_Si": 0.09, "share_of_its_oxygens_on_Hf": 0.73}, "Mg": {"effective_coordination_number": 3.96, "oxygen_bond_angstrom": 1.972, "share_of_its_oxygens_on_Si": 0.41, "share_of_its_oxygens_on_Hf": 0.59}}, "Si_O_Si_bridges": 46, "oxygens_on_one_Si": 4, "O_O_bonds": 0}, "structure_from_the_learned_potentials": {"cell_angstrom": [10.5, 10.5, 28.0], "elements": "Si O O O O O O O O O Si Si O Si O O O O O Si O O Si Si Si O O Si O O O O O Si Si Si Si O O O Si O Si O O Si O Si O O O O O O O Si Si O O Si O Si Si O O Si O O O O O Si Hf Hf O Hf Hf O O O Hf O Hf O O O O O O O O O O O Hf Hf O O O O O O O O O O O Hf O O O Hf O Hf Hf O Hf O O Hf O Hf Hf O O Hf O O Hf O O Hf Hf O Hf O O O Hf O Hf O O Hf O Mg O O Mg O B O O B O O B Mg O Mg O B", "tags": "010010000000111110100001100110100011110101010110101010110010011000011110111212122212222222211122112221121221121212111212122211122111212111121221111111111111111111", "positions_angstrom": [[1.001, 0.464, 6.06], [0.9, 9.18, 9.791], [0.733, 9.462, 5.434], [10.414, 1.648, 5.719], [2.695, 9.32, 11.865], [9.079, 9.995, 8.398], [3.467, 5.588, 7.273], [7.79, 6.24, 5.072], [2.524, 7.428, 5.447], [0.857, 7.606, 7.385], [3.625, 1.691, 6.524], [9.263, 5.832, 5.655], [8.476, 0.937, 12.009], [4.112, 9.377, 12.623], [3.39, 2.817, 11.786], [3.922, 5.342, 11.566], [6.911, 5.714, 11.834], [1.061, 4.887, 7.622], [0.085, 9.769, 12.18], [0.24, 6.236, 8.015], [2.949, 3.075, 7.011], [9.174, 3.035, 7.752], [0.988, 7.881, 5.783], [8.171, 5.026, 11.261], [2.938, 4.245, 11.061], [4.939, 6.402, 5.124], [7.831, 2.153, 5.694], [10.124, 0.786, 11.83], [0.209, 6.315, 9.598], [4.55, 7.909, 7.204], [4.718, 1.498, 10.053], [6.599, 3.22, 7.752], [0.977, 0.293, 7.666], [2.572, 4.368, 7.885], [7.638, 2.204, 11.483], [0.095, 10.377, 8.989], [0.503, 6.03, 11.136], [7.246, 9.064, 10.252], [10.41, 6.859, 5.062], [5.25, 8.422, 11.95], [3.802, 6.824, 6.239], [7.696, 2.245, 9.877], [9.294, 2.764, 6.128], [8.165, 4.725, 9.637], [5.089, 1.95, 5.856], [5.728, 8.45, 10.425], [2.836, 4.064, 9.443], [7.906, 3.385, 8.729], [0.362, 1.844, 12.786], [3.947, 0.714, 7.757], [4.531, 0.45, 12.555], [9.305, 6.053, 7.279], [10.424, 0.992, 10.195], [6.349, 5.993, 7.234], [1.34, 4.646, 11.478], [4.612, 1.765, 11.623], [7.565, 9.588, 8.728], [6.233, 4.165, 5.297], [1.122, 7.349, 11.77], [6.339, 5.727, 5.627], [6.504, 0.295, 8.502], [4.951, 0.364, 8.944], [1.211, 8.92, 11.382], [2.498, 0.951, 5.612], [7.126, 8.416, 7.709], [6.422, 2.822, 6.165], [9.533, 4.225, 5.403], [9.585, 5.664, 11.823], [5.676, 7.108, 9.525], [0.504, 3.843, 14.631], [4.661, 9.449, 9.671], [5.906, 7.376, 7.939], [1.254, 2.11, 14.984], [8.882, 2.964, 18.862], [5.604, 3.602, 16.981], [8.779, 7.072, 22.509], [5.371, 7.901, 18.83], [1.776, 8.326, 20.924], [3.783, 9.764, 19.142], [1.779, 0.351, 21.119], [3.528, 9.738, 21.408], [5.278, 8.326, 20.926], [7.112, 5.402, 17.442], [0.031, 5.922, 22.932], [3.528, 3.115, 22.879], [8.778, 5.599, 21.123], [0.028, 8.362, 22.881], [5.277, 3.075, 20.923], [7.024, 3.114, 22.879], [7.028, 8.364, 22.884], [3.53, 0.675, 22.933], [4.174, 8.743, 14.141], [3.535, 4.204, 19.174], [6.5, 5.809, 15.484], [3.529, 4.487, 21.408], [0.028, 9.736, 21.411], [1.386, 6.917, 17.056], [6.223, 0.812, 15.661], [0.029, 3.113, 22.877], [7.027, 0.674, 22.938], [1.779, 3.076, 20.923], [8.364, 1.398, 17.794], [0.039, 4.288, 19.249], [3.529, 5.924, 22.935], [5.195, 6.167, 17.734], [8.778, 8.326, 20.926], [5.28, 0.35, 21.119], [10.238, 0.398, 17.674], [0.955, 2.017, 17.023], [5.277, 5.601, 21.12], [7.019, 9.395, 19.297], [7.028, 9.737, 21.413], [4.15, 5.543, 15.402], [1.78, 7.071, 22.506], [5.118, 3.026, 18.755], [8.846, 4.195, 17.29], [6.908, 10.471, 17.195], [8.777, 0.35, 21.124], [1.391, 9.599, 17.158], [5.279, 1.822, 22.506], [10.46, 6.971, 19.091], [8.778, 1.822, 22.508], [5.278, 7.072, 22.509], [7.027, 5.925, 22.933], [7.117, 6.789, 19.076], [1.571, 8.183, 18.688], [0.025, 1.737, 19.234], [0.029, 0.674, 22.933], [1.78, 1.823, 22.506], [3.316, 7.211, 18.878], [10.469, 9.533, 19.262], [1.689, 2.949, 18.703], [7.027, 4.488, 21.408], [0.259, 0.198, 15.467], [0.029, 4.487, 21.407], [6.085, 2.461, 11.986], [6.989, 3.969, 19.208], [3.314, 1.632, 18.785], [8.676, 8.113, 18.758], [1.781, 5.601, 21.116], [10.441, 5.577, 17.59], [3.524, 8.365, 22.878], [8.778, 3.076, 20.924], [3.216, 5.92, 17.179], [8.745, 6.689, 17.178], [5.452, 4.723, 12.498], [1.763, 4.473, 17.335], [5.417, 0.942, 18.394], [5.052, 2.33, 15.329], [3.528, 7.907, 16.196], [4.134, 0.524, 18.754], [8.776, 9.467, 17.221], [5.53, 3.962, 14.261], [3.17, 8.593, 15.119], [3.138, 2.034, 15.037], [1.979, 9.193, 14.842], [1.197, 9.773, 15.793], [10.384, 3.765, 12.854], [8.462, 3.53, 12.004], [5.373, 7.474, 15.626], [5.974, 8.666, 17.045], [5.39, 5.002, 15.114]]}, "structure_after_r2SCAN": {"cell_angstrom": [10.5, 10.5, 28.0], "elements": "Si O O O O O O O O O Si Si O Si O O O O O Si O O Si Si Si O O Si O O O O O Si Si Si Si O O O Si O Si O O Si O Si O O O O O O O Si Si O O Si O Si Si O O Si O O O O O Si Hf Hf O Hf Hf O O O Hf O Hf O O O O O O O O O O O Hf Hf O O O O O O O O O O O Hf O O O Hf O Hf Hf O Hf O O Hf O Hf Hf O O Hf O O Hf O O Hf Hf O Hf O O O Hf O Hf O O Hf O Mg O O Mg O B O O B O O B Mg O Mg O B", "tags": "010010000000111110100001100110100011110101010110101010110010011000011110111212122212222222211122112221121221121212111212122211122111212111121221111111111111111111", "positions_angstrom": [[1.001, 0.464, 6.06], [0.828, 9.2, 9.777], [0.733, 9.462, 5.434], [10.414, 1.648, 5.719], [2.621, 9.472, 11.747], [9.079, 9.995, 8.398], [3.467, 5.588, 7.273], [7.79, 6.24, 5.072], [2.524, 7.428, 5.447], [0.857, 7.606, 7.385], [3.625, 1.691, 6.524], [9.263, 5.832, 5.655], [8.444, 1.027, 12.02], [4.001, 9.519, 12.56], [3.395, 2.944, 11.759], [3.873, 5.512, 11.445], [6.899, 5.862, 11.727], [1.061, 4.887, 7.622], [0.023, 9.866, 12.165], [0.24, 6.236, 8.015], [2.949, 3.075, 7.011], [9.174, 3.035, 7.752], [0.988, 7.881, 5.783], [8.14, 5.112, 11.192], [2.922, 4.35, 11.034], [4.939, 6.402, 5.124], [7.831, 2.153, 5.694], [10.081, 0.884, 11.799], [0.229, 6.38, 9.589], [4.55, 7.909, 7.204], [4.743, 1.591, 10.021], [6.599, 3.22, 7.752], [0.977, 0.293, 7.666], [2.572, 4.368, 7.885], [7.599, 2.285, 11.494], [0.073, 10.41, 8.979], [0.494, 6.126, 11.132], [7.221, 9.074, 10.259], [10.41, 6.859, 5.062], [5.151, 8.504, 11.977], [3.802, 6.824, 6.239], [7.68, 2.275, 9.887], [9.294, 2.764, 6.128], [8.158, 4.757, 9.586], [5.089, 1.95, 5.856], [5.688, 8.49, 10.451], [2.818, 4.073, 9.435], [7.906, 3.385, 8.729], [0.314, 1.989, 12.699], [3.947, 0.714, 7.757], [4.478, 0.563, 12.494], [9.305, 6.053, 7.279], [10.392, 1.046, 10.16], [6.349, 5.993, 7.234], [1.331, 4.747, 11.462], [4.606, 1.886, 11.588], [7.565, 9.588, 8.728], [6.233, 4.165, 5.297], [1.065, 7.448, 11.801], [6.339, 5.727, 5.627], [6.504, 0.295, 8.502], [4.955, 0.408, 8.954], [1.135, 9.008, 11.367], [2.498, 0.951, 5.612], [7.126, 8.416, 7.709], [6.422, 2.822, 6.165], [9.533, 4.225, 5.403], [9.557, 5.737, 11.758], [5.635, 7.158, 9.528], [0.246, 4.079, 14.519], [4.644, 9.514, 9.704], [5.906, 7.376, 7.939], [0.948, 2.364, 14.942], [8.297, 3.369, 18.776], [5.114, 4.01, 16.928], [8.182, 7.5, 22.419], [4.775, 8.339, 18.742], [1.178, 8.754, 20.835], [3.218, 10.183, 19.045], [1.182, 0.779, 21.029], [2.931, 10.166, 21.318], [4.681, 8.754, 20.837], [6.525, 5.802, 17.387], [-0.566, 6.35, 22.842], [2.931, 3.543, 22.79], [8.181, 6.027, 21.033], [-0.569, 8.79, 22.791], [4.68, 3.504, 20.833], [6.427, 3.542, 22.789], [6.43, 8.792, 22.794], [2.932, 1.103, 22.843], [3.815, 8.983, 14.096], [2.971, 4.638, 19.052], [5.943, 6.191, 15.405], [2.931, 4.915, 21.318], [-0.569, 10.165, 21.321], [0.798, 7.311, 16.983], [5.872, 1.221, 15.498], [-0.568, 3.542, 22.788], [6.43, 1.103, 22.848], [1.182, 3.505, 20.833], [7.812, 1.79, 17.719], [-0.558, 4.697, 19.17], [2.932, 6.352, 22.846], [4.623, 6.622, 17.607], [8.18, 8.754, 20.837], [4.683, 0.779, 21.029], [9.693, 0.791, 17.576], [0.54, 2.322, 16.961], [4.68, 6.029, 21.03], [6.436, 9.825, 19.206], [6.431, 10.165, 21.323], [3.589, 5.814, 15.349], [1.183, 7.499, 22.417], [4.543, 3.427, 18.68], [8.272, 4.592, 17.203], [6.378, 10.88, 17.085], [8.18, 0.778, 21.034], [0.868, 9.957, 17.066], [4.682, 2.25, 22.417], [9.866, 7.385, 19.028], [8.181, 2.25, 22.418], [4.681, 7.5, 22.419], [6.43, 6.353, 22.843], [6.513, 7.217, 19.002], [0.986, 8.575, 18.611], [-0.555, 2.162, 19.113], [-0.568, 1.102, 22.844], [1.182, 2.252, 22.416], [2.731, 7.614, 18.785], [9.897, 9.958, 19.165], [1.118, 3.356, 18.623], [6.43, 4.916, 21.318], [-0.234, 0.54, 15.361], [-0.568, 4.916, 21.318], [6.063, 2.561, 11.997], [6.407, 4.397, 19.137], [2.757, 2.057, 18.798], [8.083, 8.523, 18.679], [1.184, 6.03, 21.026], [9.849, 5.995, 17.53], [2.927, 8.793, 22.788], [8.18, 3.504, 20.834], [2.634, 6.293, 17.096], [8.15, 7.097, 17.116], [5.389, 5.022, 12.454], [1.153, 4.868, 17.263], [4.817, 1.359, 18.21], [4.686, 2.72, 15.289], [2.965, 8.221, 16.094], [3.561, 0.946, 18.663], [8.223, 9.858, 17.128], [5.081, 4.325, 14.187], [2.73, 8.961, 15.024], [2.819, 2.318, 15.076], [1.612, 9.688, 14.75], [0.733, 10.151, 15.704], [10.303, 3.908, 12.724], [8.399, 3.637, 11.968], [4.839, 7.818, 15.617], [5.374, 9.112, 16.962], [4.848, 5.359, 15.036]]}, "run_times": ["melt and quench of 2 cells with the learned potential PET-MAD, 64 runs (162 atoms): 2,674 to 4,575 s each on 4 vCPUs (AMD EPYC, Intel Xeon).", "r²SCAN relaxation, 128 runs (162 atoms): 99 to 1,332 s each on 16 vCPUs (AMD EPYC, Intel Xeon).", "HSE06 single point, 4 runs (162 atoms): 365 to 832 s each on 16 vCPUs (AMD EPYC, Intel Xeon)."]}